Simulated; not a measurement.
{"formula": "CaP2O6", "space_group": "Cc", "property": "point defect", "of": {"defect": "S on O's site", "site": ["O", "4a", 0.3172, 0.4007, 0.3732]}, "method": {"name": "DD-RSH-CAM supercell at one k-point, with the atoms held where r²SCAN left them after a search in PBEsol, and corrected for its size", "program": "VASP 6.6.1, with our DFT code for the band gap and the permittivities, and pydefect 0.10.1 for the correction"}, "notes": ["Charges from +2 to −2 were calculated, in a supercell of 144 atoms whose images lie 13.5 Å apart. There, at one mean-value k-point, away from Γ, VASP relaxed 19 defect structures with PBEsol, and then, with r²SCAN, the best at each charge that the defect held. A relaxation stops, often at its first step in the second functional, once it is predicted to gain under 4 meV more in the first or 8 meV in the second, and that gain is counted. One that runs out of steps may have up to 50 meV left. The size correction (after Kumagai and Oba) uses a static permittivity of 5.8 to 13.6 by axis. Of three sites it is on the one that is lowest at a charge of 0, by 0.20 and 0.79 eV in PBEsol. Its other charges were started only there, and on another site its levels may differ. Of the 24 sites that O has, only three were calculated.", "An electron that might trap itself beside it wasn't sought. Only the nearest neighbours are listed, so longer bonds may be left out.", "In our tests on nine oxides of Zn, Cd or main-group metals, DD-RSH-CAM's gap was always wider than the measured one, by 0.7 eV on average. So this gap may be too wide, and levels may lie nearer one edge or both than is given.", "The remaining notes are on the crystal's structure and ground state.", "A real form can lie above another if it is made at high pressure or temperature. DFT can also misrank two forms, as r²SCAN puts rutile above anatase, and hcp Co above bcc.", "The gap in r²SCAN is typically 20 to 30% too narrow, by our tests."], "caution": "Some of these results are doubtful; see the notes after them.", "structure": {"cell": {"a": 13.694, "b": 20.015, "c": 6.757, "beta": 94.62}, "sites": [["Ca", "4a", 0, 0.0526, 0], ["Ca", "4a", -0.0005, 0.432, 0.508], ["Ca", "4a", 0.2429, 0.3096, 0.5157], ["Ca", "4a", 0.2569, 0.1919, 0.9923], ["P", "4a", 0.0733, 0.2939, 0.1738], ["P", "4a", 0.0854, 0.1681, 0.6642], ["P", "4a", 0.1696, 0.0703, 0.3736], ["P", "4a", 0.1854, 0.4452, 0.8353], ["P", "4a", 0.3173, 0.445, 0.1964], ["P", "4a", 0.3497, 0.0674, 0.6288], ["P", "4a", 0.4196, 0.1774, 0.3646], ["P", "4a", 0.4368, 0.3131, 0.8367], ["O", "4a", 0.0163, 0.2299, 0.2362], ["O", "4a", 0.0295, 0.3059, 0.951], ["O", "4a", 0.0558, 0.3516, 0.3047], ["O", "4a", 0.0768, 0.146, 0.873], ["O", "4a", 0.1029, 0.0159, 0.2922], ["O", "4a", 0.109, 0.4895, 0.9065], ["O", "4a", 0.1126, 0.1048, 0.5414], ["O", "4a", 0.1565, 0.2236, 0.6451], ["O", "4a", 0.1522, 0.3902, 0.6963], ["O", "4a", 0.1785, 0.2745, 0.1696], ["O", "4a", 0.2069, 0.1196, 0.2351], ["O", "4a", 0.2505, 0.4124, 0.0183], ["O", "4a", 0.2586, 0.0347, 0.502], ["O", "4a", 0.2658, 0.4856, 0.7288], ["O", "4a", 0.3183, 0.1124, 0.7867], ["O", "4a", 0.3172, 0.4007, 0.3732], ["O", "4a", 0.3396, 0.2787, 0.8297], ["O", "4a", 0.3515, 0.2301, 0.4209], ["O", "4a", 0.4037, 0.1073, 0.4674], ["O", "4a", 0.4174, 0.0121, 0.6981], ["O", "4a", 0.4175, 0.4629, 0.1406], ["O", "4a", 0.4217, 0.1623, 0.1483], ["O", "4a", 0.4393, 0.3802, 0.745], ["O", "4a", 0.4789, 0.3134, 0.0656]], "relaxed_in": "r²SCAN", "starting_structure": "a measured one from the Crystallography Open Database"}, "values": {"host_band_gap_eV": 10.5, "stable_charges": null, "transition_levels": [{"charges": "+2/0", "above_valence_band_eV": 3.26, "below_conduction_band_eV": 7.24}, {"charges": "0/-2", "above_valence_band_eV": null, "below_conduction_band_eV": null}]}, "ground_state": {"method": "r²SCAN", "program": "our DFT code", "energy_above_hull_meV_per_atom": 18, "magnetic_order": "none"}, "notes_on_the_results": {"notes": ["VASP then ran DD-RSH-CAM on five of the defect's structures and on the perfect cell, with the atoms held. Those are the states that were stable in r²SCAN or might become so, and the hybrid hasn't tested any other charge. The valence-band top is the perfect cell's highest level, moved by r²SCAN's step from its k-point to the true top, and the gap of 10.5 eV is DD-RSH-CAM's by our DFT code. DD-RSH-CAM's share of exact exchange falls from 100% at short range to 39% at long range, which is the inverse of the crystal's electronic permittivity, and is half way between at 0.3 Å.", "The study in r²SCAN has these doubts. At a charge of −2, but for the move of the conduction-band bottom to HSE06's, electrons are bound hardly more deeply than in the perfect crystal, if at all, and may lie on the host. So that charge isn't counted. Whether a charge more negative than 0 is stable isn't known, since that turns on an energy that this method can't give. The hybrid ran only on its structures, so a level beside a charge of −2 isn't settled here either.", "As the Fermi level rises through the gap, the defect's charge seems to go from +2 to 0, then −2. (+2/0) lies 3.26 eV above the valence-band top and 7.24 eV below the conduction-band bottom. It takes more than one electron at once, but there the charge +1 lies 0.09 eV higher, so near that a negative U isn't shown. (0/−2) isn't settled, and came out 8.12 eV above the valence-band top and 2.38 eV below the conduction-band bottom. It takes more than one electron at once (negative U), and there the charge −1 lies 0.98 eV higher.", "Counting from the valence-band top, the study from r²SCAN's energies, in HSE06's gap of 7.7 eV, has (+2/+1) at 1.27 eV; (+1/0) at 1.49 eV; (0/−2) at 5.96 eV. That puts (+2/+1) 6.42 eV, (+1/0) 6.21 eV and (0/−2) 1.74 eV below HSE06's conduction-band bottom. Not all of that study's levels are settled.", "At a charge of 0, it has 1 P at 1.92 Å and 2 Ca at 2.67 to 2.75 Å, where O had 1 P at 1.49 Å and 2 Ca at 2.33 to 2.74 Å, and lies 0.4 Å off the site. At a charge of −2, it has 1 P at 2.03 Å and 2 Ca at 2.53 to 2.68 Å, where O had 1 P at 1.49 Å and 2 Ca at 2.33 to 2.74 Å, and lies 0.4 Å off the site, and 2 O atoms have moved 0.8 to 1.1 Å off their sites. At a charge of +2, it has 1 O at 1.67 Å, where O had 1 P at 1.49 Å (of which 1 P is now 2.07 Å away), and lies 0.9 Å off the site, and 3 O atoms have moved 0.9 to 1.2 Å off their sites.", "At a charge of +1, DD-RSH-CAM leaves a force of 1.5 eV/Å, net of any in the perfect cell, on an atom of a localised state that misses being stable by 0.09 eV, so that state might gain up to some tenths of an eV by relaxing.", "At a charge of +2 at least one starting structure didn't settle, or rearranged the whole cell, and is left out.", "The remaining notes are on the crystal's structure and ground state.", "The crystal lies 18 meV per atom above another structure of this formula, a measured one (COD 4000621) in space group Cc too but with its atoms arranged differently."], "on_the_method": {"known_error": "This sort of defect wasn't checked systematically, but donors' levels deeper than 0.1 eV were 0.4 eV from measured ones on average, and anion vacancies' 0.2 eV."}}, "run_times": {"this_property": ["Our DFT code, r²SCAN DFPT permittivity and Born charges with their ground state (72 atoms, 12 k-points, further k-points of its own for the field's response): 2.5 min on 16 vCPUs (Intel Xeon).", "Our DFT code, RPA@r²SCAN dielectric matrix at one q-point with its ground state (72 atoms, 2 k-points, 3,850 empty bands, 100 eV screening cutoff): 6.7 min on 16 vCPUs (AMD EPYC).", "Our DFT code, DD-RSH-CAM single point (72 atoms, 6 k-points): 5.2 min on 32 vCPUs (Intel Xeon).", "Our DFT code, DD-RSH-CAM's screened stand-in single point with band energies (72 atoms, 6 k-points, bands at 1 k-point): 12 min on 32 vCPUs (Intel Xeon).", "Our DFT code, r²SCAN single point (72 atoms, 12 k-points): 14 s on 16 vCPUs (AMD EPYC).", "Our DFT code, HSE06 single point with band energies (72 atoms, 6 k-points, bands at 1 k-point): 6.5 min on 32 vCPUs (AMD EPYC).", "Our DFT code, r²SCAN single point with band energies (72 atoms, 24 k-points, bands at 4 k-points): 42 s on 16 vCPUs (AMD EPYC).", "Our DFT code, r²SCAN DFPT Γ-point phonons, permittivity and Born charges with their ground state (72 atoms, 12 k-points, further k-points of its own for the field's response): 9.6 min on 16 vCPUs (AMD EPYC).", "pydefect, finite-size charge corrections, 22 runs: 2 to 3 s each on 4 vCPUs, summing to 55 s.", "Its runs, timed or not, include those on the perfect crystal, and the semilocal search for the defect's structures."]}}